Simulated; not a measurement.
{"formula": "RbIn2UBr6", "space_group": "R3", "property": "effective masses", "method": {"name": "r²SCAN+U without spin–orbit coupling or phonons, as the bare bands' conductivity masses, averaged over each edge's carriers at 300 K", "program": "The DFT code and BoltzTraP2 26.3.1"}, "notes": ["A carrier's mass is the harmonic mean over directions.", "The distance to the next band is the least at one k-point, among the states within 0.1 eV of the edge.", "A density-of-states mass is that of one band with both spins which would hold as many carriers.", "The moments are held in their order, which a real crystal may have lost at 300 K. Another order, even of nearly the same energy, can halve or double a heavy mass.", "Values are capped at 50 mₑ. A heavier mass is only rough, and the interpolation's noise can make it far too light.", "These masses can depend strongly on the U, and with the same U two codes differed by a quarter in one of our tests. Real carriers in such a crystal may hop as small polarons, which are left out.", "In reality an actinide's 5f bands are much changed by spin–orbit coupling and by correlation, which are left out, so the figures for any edge that is made of them are only a rough guide.", "Coordinates of k are in the reciprocal axes of the conventional cell.", "The remaining notes are on the crystal's structure and ground state.", "The ground state's moments on uranium are the spins alone, without the orbital moments that spin–orbit coupling brings. The real moments on uranium, and their order, may be quite different, or they may vanish.", "In our tests on UO₂, CeO₂ and CeF₃, the gap in r²SCAN+U was about 1 to 3 eV too narrow (against the measured gaps in Chen and Kaltsoyannis, J. Phys. Chem. C 126, 11426, 2022; Lukens et al., Chemical Science, 2023; and Itoh et al., Journal of Luminescence, 2009).", "With spin–orbit coupling a gap in r²SCAN+U is usually too narrow, so it needn't be nearer the real one than the gap without.", "r²SCAN+U can choose the wrong magnetic order, or give one to a crystal that really has none."], "caution": "Some of these results are doubtful; see the notes after them.", "values": {"electron_mass_mₑ": 2.2, "electron_masses_by_direction_mₑ": {"in the ab plane": 2.2, "along c": 2.1}, "electron_density_of_states_mass_mₑ": 3.6, "effective_density_of_conduction_states_at_300_K_per_cm3": 1.7e+20, "conduction_bottom_at": "near k = (0.5, −0.3, 0.8)", "distance_to_the_next_conduction_band_of_its_spin_eV": 0.03, "distance_to_the_conduction_bottom_of_the_other_spin_eV": 0.09, "hole_mass_mₑ": "over 50", "hole_masses_by_direction_mₑ": {"in the ab plane": 39, "along c": "over 50"}, "hole_density_of_states_mass_mₑ": 9.0, "effective_density_of_valence_states_at_300_K_per_cm3": 6.8e+20, "valence_top_at": "Γ", "distance_to_the_next_valence_band_of_its_spin_eV": 0.0, "distance_to_the_valence_top_of_the_other_spin_eV": 1.17}, "structure": {"cell": {"a": 8.321, "c": 20.611}, "sites": [["Rb", "3a", 0, 0, 0], ["In", "3a", 0, 0, 0.2093], ["In", "3a", 0, 0, 0.7209], ["U", "3a", 0, 0, 0.5149], ["Br", "9b", 0.0606, 0.718, 0.1095], ["Br", "9b", 0.0699, 0.3915, 0.2747]], "relaxed_in": "r²SCAN+U (U = 1 eV on uranium)", "starting_structure": "a calculated one from the Alexandria database"}, "ground_state": {"method": "r²SCAN+U", "program": "dft", "energy_above_hull_meV_per_atom": 44, "magnetic_order": "ferromagnetic", "kind_of_order_is_decided_in_this_method": false}, "notes_on_the_results": {"notes": ["Holes, whose edge lies at Γ: 38.8 mₑ in the ab plane and 130 along c, with a harmonic mean of 50. Their density-of-states mass, that of one band with both spins which would hold as many carriers as all their valleys do, is 9.02 mₑ. At the edge's own wavevector, the next band of its spin lies 0.06 eV lower. Among the states within 0.1 eV of the edge, that vertical distance falls to zero. The other spin's edge lies about 1.17 eV lower.", "The remaining notes are on the crystal's structure and ground state.", "The magnetic order is undecided, since the lowest states are too close to rank with confidence. The spins lie 8.3 Å or more apart and hardly couple, so they would be paramagnetic at all but the lowest temperatures."], "on_the_method": {"known_error": "We have no test on magnets or on bands as narrow as its holes', whose masses depend strongly on the functional and the U, and whose real carriers often hop as small polarons."}}, "run_times": {"this_property": ["r²SCAN+U single point with band energies, 7 runs (10 atoms, 98 k-points, spin-polarised): from 24 s (bands at 1 k-point) to 2.9 min (bands at 320 k-points) on 16 vCPUs (Intel Xeon), summing to 11 min.", "BoltzTraP2, band interpolation and Boltzmann transport (10 atoms, 13 bands, 449 irreducible k-points): 15 s on 4 vCPUs (Intel Xeon).", "Together these used 3.1 vCPU-hours."]}}